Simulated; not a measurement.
{"formula": "CaNi4Ag", "space_group": "F-43m", "property": "magnetic ordering temperature, exchange couplings and magnons", "method": {"name": "r²SCAN linear response, with a classical Monte Carlo", "program": "The DFT code and UppASD 6.0.2"}, "notes": ["The spins are turned slightly, with all the electrons free to relax, and the energy is mapped on E = −Σ J e·e over pairs of unit vectors, so a positive J favours parallel spins.", "The Curie–Weiss temperature is much rougher than an ordering temperature, and can have the wrong sign where couplings compete.", "A coupling's neighbours are the number of such pairs that an atom of its first site has, on average.", "The remaining notes are on the crystal's structure and ground state.", "r²SCAN can give a metal moments that are too large, or that the real one lacks, and can choose the wrong order."], "caution": "Some of these results are doubtful; see the notes after them.", "structure": {"cell": {"a": 6.934}, "sites": [["Ca", "4a", 0, 0, 0], ["Ni", "16e", 0.6246, 0.6246, 0.6246], ["Ag", "4c", 0.25, 0.25, 0.25]], "relaxed_in": "r²SCAN", "starting_structure": "a calculated one from the Alexandria database"}, "values": {"curie_temperature_K": 250, "mean_field_temperature_K": 361, "curie_weiss_temperature_K": 361, "model_keeps_the_order": true, "magnon_bandwidth_meV": 609, "spin_wave_stiffness_meV_Å2": 412, "exchange_stiffness_pJ_per_m": 3.7, "mean_spins_with_what_they_induce_μB": {"Ni": 0.47}, "chief_couplings": [{"pair": "Ni–Ni", "distance_Å": 2.45, "neighbours": 6, "J_meV": 13.9}, {"pair": "Ni–Ni", "distance_Å": 4.25, "neighbours": 12, "J_meV": 1.9}, {"pair": "Ni–Ni", "distance_Å": 4.9, "neighbours": 6, "J_meV": -2.6}, {"pair": "Ni–Ni", "distance_Å": 4.9, "neighbours": 6, "J_meV": -0.1}, {"pair": "Ni–Ni", "distance_Å": 6.49, "neighbours": 12, "J_meV": 0.39}, {"pair": "Ni–Ni", "distance_Å": 6.49, "neighbours": 12, "J_meV": 0.22}, {"pair": "Ni–Ni", "distance_Å": 7.35, "neighbours": 6, "J_meV": -0.4}, {"pair": "Ni–Ni", "distance_Å": 7.35, "neighbours": 6, "J_meV": -0.1}, {"pair": "Ni–Ni", "distance_Å": 7.35, "neighbours": 6, "J_meV": 0.08}, {"pair": "Ni–Ni", "distance_Å": 8.84, "neighbours": 24, "J_meV": -0.26}, {"pair": "Ni–Ni", "distance_Å": 8.84, "neighbours": 12, "J_meV": -0.03}]}, "ground_state": {"method": "r²SCAN", "program": "dft", "energy_above_hull_meV_per_atom": 95, "magnetic_order": "ferromagnetic"}, "notes_on_the_results": {"notes": ["In this calculation it is a metal.", "All of one atom's couplings add up to: Ni +93.2 meV. The model fades them out between 12 and 24 Å, and each sum is of the faded ones, though the chief couplings are given whole.", "In the model this order is stable against every small turn, so no spiral, canting or other order lies lower.", "Moments this small change their size as they turn, which the model leaves out, so the temperatures may be wrong by a factor of two or more.", "The magnons are from linear spin-wave theory without anisotropy. The higher magnons would be broadened by the electrons' spin flips. The model holds these small moments at a fixed size, so its magnons may be far off.", "The response is on a k-mesh of 1,024 points, with a smearing of 0.1 eV.", "A metal's distant couplings converge slowly. In our test on 142 metals of up to 16 atoms, by the force theorem, a k-mesh 1.5 times as fine, with the couplings faded out by 36 Å, changed the mean-field temperature by a median 1%. It changed those stiffnesses and magnon speeds that we would give as values by a median 3%, and one in ten by over 14%, and it reversed the order's stability against small turns in 9 of the metals."]}, "run_times": {"this_property": ["r²SCAN single point (6 atoms, 6×6×6 k-mesh, spin-polarised, light settings): 6 s on 4 vCPUs (Intel Xeon).", "r²SCAN single point with exchange couplings (6 atoms, 1,024 k-points, spin-polarised): 10 min on 4 vCPUs (Intel Xeon).", "UppASD, classical Heisenberg Monte Carlo temperature scan with the model's ground state and spin waves (4 spins and 5,464 couplings per cell, supercells of some thousands of spins): 8.5 min on 4 vCPUs (AMD EPYC).", "Together these used 74 vCPU-minutes."]}}